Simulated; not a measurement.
{"material": "amorphous SiO₂/largely crystalline HfO₂ with an oxide layer of 75% Zr and 25% Y", "family": "dipole layers between amorphous silica and largely crystalline hafnia", "design": {"dopant": "Y", "codopant": "Zr", "share": 75}, "added_cations_1e14_per_cm2": {"Y": 1.81, "Zr": 5.44}, "method": "Learned potentials made this structure. NEP89 quenched the two films, and PET-MAD relaxed them, and then, with every mass set to 25 u, melted the middle of the stack at 5000 K, held it at 3200 K for 4.5 ps, cooled it to 1400 K in 9 ps and then to 100 K, and relaxed it. r²SCAN at 500 eV (PAW, Γ point, dipole correction) then relaxed it for up to 12 steps, towards 0.12 eV/Å. Atoms tagged 0 stayed where the potentials put them, and those tagged 2 moved as one body. The undoped stacks' and crystalline oxides' values were calculated beforehand in the DFT code, with the same PAW files. A threshold shift is the vacuum step of a blank, which is the same stack with a layer of HfO₂, less this stack's.", "check_against_measurements": "This method missed its check: for six elements, differences between mean shifts were 0.32 V off, where 0.25 was allowed and predicting no change gives 0.44. That supports a large change's direction, and not its size. The other quantities are unchecked. Measured with Y alone, in other stacks: −0.14 V for 0.1 nm of its oxide, and −0.22 V for 0.7 nm (Zheng et al., IEEE Transactions on Electron Devices, 2022). No measured shift was compared for Zr.", "limits": "There is no silicon channel, gate metal or fixed charge, and the layer was put at the interface by hand. The potentials have no explicit long-range electrostatics. PET-MAD's energies favour large dipoles more than r²SCAN's do, so it probably exaggerates differences between layers. The slab's free faces can set its gap. The melt's height is fixed by an assumed volume for each oxide, which the added thickness mostly repeats.", "note": "This is one small glass. Its step scatters from glass to glass by 0.6 to 1.2 V, depending on the layer, so only the mean of many is a prediction. A state's shares are as the DFT code divides it among the atoms, and another division would give other shares.", "zero_of_the_shifts": "The blank only adds HfO₂ to HfO₂, which should shift nothing, yet its vacuum step lies 0.26 ± 0.05 V from that of the stack with no layer, for an unknown cause. So the zero of these shifts is unsure by about that much, and those from the blank were mostly more negative than the measured ones. This layer's mean shift is negative from the blank and positive from the stack with no layer, so the calculation doesn't show which way it moves a threshold.", "threshold_shift_of_all_cells_V": {"mean": -0.12, "standard_error": 0.061, "cells": 127, "mean_from_the_stack_with_no_layer": 0.141}, "r2SCAN": {"vacuum_step_hafnia_less_silica_eV": -1.301, "slab_gap_eV": 3.946, "highest_filled_state_shares": {"O": 0.95, "Si": 0.0, "Hf": 0.03, "Zr": 0.01, "Y": 0.01}, "lowest_empty_state_shares": {"O": 0.36, "Si": 0.01, "Hf": 0.03, "Zr": 0.55, "Y": 0.04}, "threshold_shift_V": 0.416, "largest_force_left_eV_per_angstrom": 0.349, "dopants": {"Y": {"effective_coordination_number": 4.58, "oxygen_bond_angstrom": 2.236, "share_of_its_oxygens_on_Si": 0.11, "share_of_its_oxygens_on_Hf": 0.56}, "Zr": {"effective_coordination_number": 5.4, "oxygen_bond_angstrom": 2.096, "share_of_its_oxygens_on_Si": 0.28, "share_of_its_oxygens_on_Hf": 0.48}}, "Si_O_Si_bridges": 44, "oxygens_on_one_Si": 8, "O_O_bonds": 0}, "structure_from_the_learned_potentials": {"cell_angstrom": [10.5, 10.5, 29.0], "elements": "O Si O O O O Si O O O Si O O Si O O Si Si Si O O Si O O O Si Si O Si O O O Si O O Si Si O O Si O Si O Si O O O O Si Si O O Si O O Si O O Si O O O O O O O Si O O O Si O O O Hf O O O O O Hf O O Hf O O Hf O O O Hf O O O Hf O O O Hf O Hf O O O O O O O O O O O Hf O O Hf Hf Hf O O Hf O O Hf Hf Hf Hf Hf Hf Hf O O O Hf Hf Hf O O O O O O Hf O O O Zr O Zr O Zr O O O O O Zr O Y Zr Y O O O Zr O O", "tags": "01001000101100110111010010110011010010011000100000010010000101110110111111221222111211221221211221211122211212222211212222212122211111112111121211111111111111111111111", "positions_angstrom": [[7.891, 5.193, 6.273], [9.34, 1.986, 10.309], [6.822, 0.282, 8.003], [1.609, 0.13, 7.954], [1.732, 1.536, 10.249], [0.536, 1.276, 5.832], [8.693, 3.921, 6.937], [8.406, 7.182, 7.974], [6.673, 9.574, 12.486], [0.491, 7.145, 7.867], [8.856, 4.713, 10.016], [7.827, 1.848, 9.796], [2.058, 3.404, 5.323], [9.74, 7.282, 8.913], [9.627, 6.116, 10.022], [7.126, 8.982, 9.886], [4.563, 2.6, 8.212], [2.25, 6.342, 11.153], [4.267, 5.185, 13.165], [7.369, 4.887, 10.556], [5.439, 8.671, 7.706], [10.401, 8.349, 11.431], [3.94, 5.146, 5.184], [1.858, 6.798, 5.594], [2.44, 5.303, 9.851], [4.308, 0.776, 5.883], [6.055, 5.75, 10.825], [0.859, 6.999, 11.645], [6.03, 9.64, 8.857], [7.02, 7.79, 5.8], [5.865, 1.437, 11.717], [3.393, 0.851, 11.98], [7.302, 1.797, 8.269], [10.17, 8.568, 9.813], [4.41, 7.724, 5.439], [0.564, 7.515, 6.27], [7.304, 8.519, 11.452], [9.622, 7.086, 5.642], [4.414, 2.258, 5.134], [4.543, 1.097, 10.808], [10.415, 5.159, 16.116], [1.221, 1.483, 8.756], [6.127, 2.892, 8.31], [3.434, 6.524, 5.92], [10.126, 3.363, 19.755], [3.928, 3.719, 7.257], [5.436, 10.142, 5.526], [4.317, 1.161, 7.475], [8.194, 6.815, 6.394], [3.628, 3.622, 5.668], [8.135, 2.38, 6.985], [2.756, 5.569, 12.548], [0.884, 2.815, 6.252], [3.536, 6.479, 7.53], [10.101, 1.529, 8.945], [1.424, 10.497, 6.332], [8.848, 4.271, 8.498], [2.868, 0.084, 5.595], [5.616, 8.594, 6.09], [9.631, 3.538, 10.793], [0.703, 9.109, 6.013], [6.452, 7.145, 11.519], [4.128, 3.766, 13.998], [4.896, 10.304, 9.848], [10.112, 3.799, 6.164], [4.154, 2.332, 9.777], [3.617, 6.277, 9.147], [1.507, 2.741, 7.769], [5.164, 5.861, 9.463], [9.74, 1.113, 11.569], [6.419, 0.593, 13.021], [3.257, 7.415, 10.352], [3.492, 8.725, 16.727], [10.072, 6.089, 20.178], [10.08, 0.6, 22.336], [8.332, 9.984, 22.049], [10.133, 0.837, 20.138], [6.58, 9.662, 23.861], [8.331, 7.26, 21.857], [8.327, 2.011, 21.85], [6.699, 4.954, 18.314], [7.049, 10.27, 16.304], [9.957, 2.397, 15.729], [4.829, 8.514, 23.438], [6.562, 3.5, 19.887], [1.513, 0.819, 18.153], [1.328, 8.516, 23.442], [1.328, 4.738, 22.052], [5.924, 5.314, 16.436], [4.829, 9.985, 22.047], [8.328, 3.262, 23.436], [8.385, 6.208, 18.15], [8.33, 4.735, 22.05], [1.36, 3.418, 17.884], [8.498, 7.37, 19.769], [3.08, 1.969, 23.805], [3.084, 7.22, 23.814], [8.13, 9.035, 18.674], [6.579, 5.849, 22.341], [3.042, 6.042, 20.236], [9.985, 10.058, 18.526], [10.135, 8.61, 20.025], [4.827, 4.737, 22.05], [6.576, 7.221, 23.809], [6.578, 1.97, 23.804], [4.7, 6.333, 14.203], [10.252, 10.334, 16.446], [4.825, 7.262, 21.854], [6.592, 0.922, 20.114], [4.827, 2.011, 21.85], [10.076, 1.968, 23.808], [1.328, 9.986, 22.049], [3.079, 0.6, 22.335], [1.326, 7.264, 21.859], [2.996, 8.591, 19.928], [8.322, 2.391, 19.692], [8.33, 8.514, 23.44], [2.941, 4.784, 18.482], [3.078, 9.662, 23.862], [1.326, 2.013, 21.852], [4.828, 3.262, 23.436], [10.081, 9.66, 23.865], [10.076, 7.218, 23.818], [1.273, 7.442, 19.73], [10.078, 5.852, 22.344], [1.325, 2.21, 19.696], [1.327, 3.264, 23.438], [6.581, 0.598, 22.334], [3.078, 5.852, 22.342], [6.628, 10.361, 18.182], [5.262, 8.992, 18.835], [1.203, 8.818, 18.096], [3.129, 0.804, 20.182], [4.051, 6.812, 16.05], [4.664, 7.386, 19.804], [4.839, 2.235, 19.712], [6.578, 4.41, 23.863], [6.546, 6.368, 20.034], [2.07, 0.167, 14.931], [3.197, 4.965, 16.374], [4.755, 0.911, 18.135], [10.078, 4.409, 23.866], [3.262, 9.959, 18.476], [3.077, 4.41, 23.865], [2.2, 6.931, 15.157], [8.426, 1.079, 18.136], [8.143, 1.34, 15.701], [3.032, 3.34, 19.925], [4.948, 3.567, 16.036], [1.329, 6.045, 18.285], [1.113, 1.568, 16.224], [4.397, 6.369, 18.128], [8.258, 3.728, 18.048], [4.799, 3.684, 18.134], [5.209, 4.921, 11.912], [5.203, 0.686, 14.104], [10.082, 4.81, 18.005], [7.746, 1.149, 13.761], [1.552, 4.86, 14.887], [1.154, 0.935, 12.044], [1.414, 8.799, 15.861], [0.738, 9.467, 12.228], [1.55, 2.32, 13.49], [3.135, 2.337, 15.929], [3.414, 1.508, 14.067], [8.845, 8.218, 11.93], [6.614, 2.571, 16.056]]}, "structure_after_r2SCAN": {"cell_angstrom": [10.5, 10.5, 29.0], "elements": "O Si O O O O Si O O O Si O O Si O O Si Si Si O O Si O O O Si Si O Si O O O Si O O Si Si O O Si O Si O Si O O O O Si Si O O Si O O Si O O Si O O O O O O O Si O O O Si O O O Hf O O O O O Hf O O Hf O O Hf O O O Hf O O O Hf O O O Hf O Hf O O O O O O O O O O O Hf O O Hf Hf Hf O O Hf O O Hf Hf Hf Hf Hf Hf Hf O O O Hf Hf Hf O O O O O O Hf O O O Zr O Zr O Zr O O O O O Zr O Y Zr Y O O O Zr O O", "tags": "01001000101100110111010010110011010010011000100000010010000101110110111111221222111211221221211221211122211212222211212222212122211111112111121211111111111111111111111", "positions_angstrom": [[7.891, 5.193, 6.273], [9.366, 1.966, 10.288], [6.822, 0.282, 8.003], [1.609, 0.13, 7.954], [1.656, 1.463, 10.287], [0.536, 1.276, 5.832], [8.693, 3.921, 6.937], [8.406, 7.182, 7.974], [6.661, 9.468, 12.416], [0.491, 7.145, 7.867], [8.9, 4.692, 10.013], [7.839, 1.856, 9.798], [2.058, 3.404, 5.323], [9.74, 7.282, 8.913], [9.654, 6.106, 10.011], [7.12, 8.944, 9.858], [4.563, 2.6, 8.212], [2.232, 6.28, 11.028], [4.22, 4.994, 12.915], [7.419, 4.84, 10.565], [5.439, 8.671, 7.706], [10.367, 8.291, 11.42], [3.94, 5.146, 5.184], [1.858, 6.798, 5.594], [2.411, 5.277, 9.712], [4.308, 0.776, 5.883], [6.071, 5.664, 10.708], [0.889, 6.975, 11.593], [6.03, 9.64, 8.857], [7.02, 7.79, 5.8], [5.806, 1.372, 11.67], [3.331, 0.798, 11.895], [7.302, 1.797, 8.269], [10.156, 8.573, 9.815], [4.41, 7.724, 5.439], [0.564, 7.515, 6.27], [7.283, 8.41, 11.394], [9.622, 7.086, 5.642], [4.414, 2.258, 5.134], [4.492, 1.06, 10.748], [10.258, 5.313, 15.437], [1.221, 1.483, 8.756], [6.127, 2.892, 8.31], [3.434, 6.524, 5.92], [10.076, 3.306, 19.211], [3.928, 3.719, 7.257], [5.436, 10.142, 5.526], [4.317, 1.161, 7.475], [8.194, 6.815, 6.394], [3.628, 3.622, 5.668], [8.135, 2.38, 6.985], [2.686, 5.353, 12.335], [0.884, 2.815, 6.252], [3.536, 6.479, 7.53], [10.093, 1.516, 8.91], [1.424, 10.497, 6.332], [8.848, 4.271, 8.498], [2.868, 0.084, 5.595], [5.616, 8.594, 6.09], [9.692, 3.516, 10.776], [0.703, 9.109, 6.013], [6.412, 7.054, 11.438], [4.14, 3.556, 13.701], [4.855, 10.263, 9.812], [10.112, 3.799, 6.164], [4.111, 2.312, 9.755], [3.654, 6.224, 9.104], [1.507, 2.741, 7.769], [5.21, 5.802, 9.333], [9.767, 1.089, 11.558], [6.426, 0.489, 12.918], [3.32, 7.329, 10.344], [3.203, 8.816, 16.259], [9.984, 6.104, 19.841], [9.988, 0.588, 21.878], [8.24, 9.971, 21.591], [10.061, 0.787, 19.697], [6.488, 9.649, 23.403], [8.239, 7.248, 21.399], [8.236, 1.998, 21.392], [6.66, 4.944, 17.952], [7.069, 10.26, 15.941], [9.848, 2.704, 15.797], [4.737, 8.502, 22.98], [6.505, 3.49, 19.526], [1.416, 0.609, 17.708], [1.237, 8.504, 22.984], [1.236, 4.725, 21.594], [5.928, 5.278, 16.108], [4.737, 9.972, 21.588], [8.237, 3.249, 22.978], [8.398, 6.066, 17.745], [8.238, 4.723, 21.592], [1.342, 3.243, 17.34], [8.439, 7.308, 19.316], [2.989, 1.957, 23.347], [2.992, 7.208, 23.356], [8.039, 8.967, 18.238], [6.488, 5.837, 21.882], [2.921, 6.024, 19.77], [9.888, 9.976, 18.066], [10.059, 8.62, 19.621], [4.735, 4.724, 21.592], [6.484, 7.209, 23.351], [6.486, 1.957, 23.345], [4.62, 6.178, 13.908], [10.135, 10.546, 15.883], [4.734, 7.249, 21.396], [6.528, 0.901, 19.69], [4.735, 1.998, 21.392], [9.984, 1.956, 23.35], [1.237, 9.973, 21.591], [2.987, 0.588, 21.876], [1.234, 7.251, 21.401], [2.774, 8.565, 19.226], [8.273, 2.37, 19.281], [8.239, 8.501, 22.982], [2.794, 4.734, 18.029], [2.986, 9.65, 23.404], [1.234, 2.0, 21.394], [4.736, 3.249, 22.977], [9.989, 9.648, 23.407], [9.985, 7.206, 23.36], [1.078, 7.337, 19.185], [9.987, 5.839, 21.885], [1.234, 2.116, 19.23], [1.236, 3.251, 22.98], [6.489, 0.586, 21.876], [2.986, 5.839, 21.884], [6.587, 10.323, 17.794], [5.144, 8.984, 18.35], [0.573, 8.426, 17.386], [3.093, 0.783, 19.714], [3.796, 6.84, 15.609], [4.479, 7.389, 19.321], [4.778, 2.262, 19.305], [6.486, 4.397, 23.405], [6.419, 6.395, 19.538], [1.94, 0.166, 14.36], [3.046, 4.911, 15.893], [4.786, 0.955, 17.714], [9.987, 4.396, 23.408], [3.301, 10.049, 17.96], [2.985, 4.397, 23.407], [2.053, 6.943, 14.674], [8.364, 1.032, 17.738], [8.17, 1.361, 15.471], [2.903, 3.3, 19.483], [4.943, 3.591, 15.729], [1.087, 5.793, 17.862], [1.049, 1.659, 15.79], [4.151, 6.413, 17.621], [8.101, 3.616, 17.603], [4.718, 3.735, 17.795], [5.154, 4.766, 11.664], [5.218, 0.446, 14.015], [9.94, 4.511, 17.171], [7.754, 1.13, 13.529], [1.402, 4.823, 14.314], [1.126, 0.899, 12.156], [1.127, 8.803, 15.276], [0.632, 9.395, 12.31], [1.411, 2.484, 13.61], [3.221, 2.1, 15.769], [3.544, 1.391, 13.938], [8.817, 8.088, 11.892], [6.527, 2.522, 15.684]]}, "run_times": ["melt and quench of 2 cells with the learned potential PET-MAD, 64 runs (167 atoms): 2,131 to 6,857 s each on 4 vCPUs (AMD EPYC, Intel Xeon).", "r²SCAN relaxation, 127 runs (167 atoms): 118 to 1,053 s each on 16 vCPUs (AMD EPYC, Intel Xeon).", "HSE06 single point, 4 runs (167 atoms): 379 to 1,100 s each on 16 vCPUs (AMD EPYC)."]}